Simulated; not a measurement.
{"material": "Ti(0001) on ZrSi(210) (FeB structure)", "family": "metal films on ceramics with which they would react", "design": {"metal": "Ti(0001)", "substrate": "ZrSi(210)"}, "interface": "Ti(0001) on ZrSi(210) (FeB structure)", "metal_structure": "hcp", "model": "A clean film on a clean face, at 0 K. It is strained to a common cell with at least six of its atoms to a layer, and never to a smaller one or a multiple of that, even where the two lattices match, so it usually meets the face at many different sites. The work of adhesion is the work to part them, or twice the metal's surface energy if that is less. The contact angle follows from it by the Young–Dupré equation.", "method": "r²SCAN+rVV10 with PAW at 450 eV, in the DFT code. The learned potential PET-MAD searched for the face's reconstruction and the film's placing, and DFT relaxed the lowest that it found, with the ceramic's lower half held and the film's outer layers rigid. There is no dipole correction. Each material's crystal and surface energy, and an insulator's band edges, were calculated once beforehand, and aren't among this design's timed runs.", "check_against_measurements": {"summary": "This method failed its check. On 45 pairs that would react, changes in the work of adhesion were 1.3 J/m² from those of liquid drops, mostly read at second hand, where 0.45 was allowed and predicting none gives 0.94. Under half of the large changes had the right sign. The drops' works were divided by 0.78, for temperature. A real drop lies on the products of its reaction, while this film lies on the unreacted crystal. The angle was not scored, and the height and any barrier are unchecked.", "properties": {}}, "work_of_adhesion_J_per_m2": 3.77, "work_to_part_J_per_m2": 3.77, "work_to_part_before_sides_relax_J_per_m2": 4.13, "work_to_part_by_PET_MAD_J_per_m2": 3.5, "given_back_as_sides_relax_J_per_m2": {"film": 0.24, "ceramic": 0.12}, "contact_angle_degrees": 55, "metal_surface_energy_J_per_m2": 2.4, "ceramic_surface_energy_mean_of_both_faces_J_per_m2": 1.79, "first_layer_above_highest_ceramic_atom_angstrom": 1.93, "first_layer_to_nearest_ceramic_atom": {"Ti–Si": {"least_angstrom": 2.56, "mean_angstrom": 2.72, "film_atoms": 15, "film_atoms_near_the_least": 13, "near_means_within_angstrom": 0.35}, "Ti–Zr": {"least_angstrom": 2.73, "mean_angstrom": 3.07, "film_atoms": 15, "film_atoms_near_the_least": 8, "near_means_within_angstrom": 0.35}}, "in_the_top_angstrom_of_a_cell_of_the_bare_face": "4 Si and 4 Zr", "area_angstrom2": 109.4, "film_principal_strains": [0.0152, -0.0327], "angle_as_laid_between_film_shortest_in_plane_bond_and_face_shortest_repeat_degrees": 13.6, "k_mesh": [3, 3, 1], "crystals": ["ZrSi is indexed in Pnma, with a = 6.993 Å, b = 3.785 Å, c = 5.306 Å, as DFT relaxed it. It started from the Materials Project's entry mp-893, which PET-MAD relaxed first."], "structure_relaxed_by_PET_MAD": {"cell_angstrom": [[-10.306, 0.0, 0.0], [0.0, -10.612, 0.0], [0.0, 0.0, 28.806]], "elements": ["Si", "Si", "Si", "Si", "Zr", "Zr", "Zr", "Zr", "Zr", "Zr", "Zr", "Zr", "Si", "Si", "Si", "Si", "Si", "Si", "Si", "Si", "Zr", "Zr", "Zr", "Zr", "Zr", "Zr", "Zr", "Zr", "Si", "Si", "Si", "Si", "Si", "Si", "Si", "Si", "Zr", "Zr", "Zr", "Zr", "Zr", "Zr", "Zr", "Zr", "Si", "Si", "Si", "Si", "Si", "Si", "Si", "Si", "Zr", "Zr", "Zr", "Zr", "Zr", "Zr", "Zr", "Zr", "Si", "Si", "Si", "Si", "Ti", "Ti", "Ti", "Ti", "Ti", "Ti", "Ti", "Ti", "Ti", "Ti", "Ti", "Ti", "Ti", "Ti", "Ti", "Ti", "Ti", "Ti", "Ti", "Ti", "Ti", "Ti", "Ti", "Ti", "Ti", "Ti", "Ti", "Ti", "Ti", "Ti", "Ti", "Ti", "Ti", "Ti", "Ti", "Ti", "Ti", "Ti", "Ti", "Ti", "Ti", "Ti", "Ti", "Ti", "Ti", "Ti", "Ti", "Ti", "Ti", "Ti", "Ti", "Ti", "Ti", "Ti", "Ti", "Ti", "Ti", "Ti", "Ti", "Ti"], "positions_angstrom": [[-3.272, -3.408, 5.5], [-3.272, -8.714, 5.5], [-8.425, -4.552, 5.5], [-8.425, -9.858, 5.5], [-0.593, -3.302, 5.85], [-0.593, -8.608, 5.85], [-5.746, -4.658, 5.85], [-5.746, -9.964, 5.85], [-2.663, -0.666, 6.326], [-2.663, -5.972, 6.326], [-7.816, -1.987, 6.326], [-7.816, -7.293, 6.326], [-5.083, -1.957, 6.205], [-5.083, -7.263, 6.205], [-10.236, -0.697, 6.206], [-10.236, -6.003, 6.206], [-6.059, -3.343, 8.141], [-6.059, -8.65, 8.141], [-0.906, -4.616, 8.142], [-0.906, -9.922, 8.142], [-3.336, -3.307, 8.307], [-3.336, -8.613, 8.307], [-8.488, -4.652, 8.307], [-8.488, -9.958, 8.307], [-5.422, -0.662, 8.825], [-5.422, -5.969, 8.825], [-0.268, -1.991, 8.825], [-0.268, -7.297, 8.825], [-7.848, -1.926, 8.988], [-7.848, -7.232, 8.988], [-2.694, -0.727, 8.988], [-2.694, -6.033, 8.988], [-8.761, -3.395, 10.729], [-8.775, -8.692, 10.733], [-3.611, -4.566, 10.707], [-3.619, -9.879, 10.72], [-6.038, -3.305, 10.878], [-6.055, -8.615, 10.864], [-0.89, -4.663, 10.867], [-0.896, -9.96, 10.88], [-8.1, -0.672, 11.439], [-8.1, -5.98, 11.46], [-2.934, -1.981, 11.45], [-2.956, -7.298, 11.404], [-0.202, -1.95, 11.542], [-0.228, -7.26, 11.56], [-5.367, -0.699, 11.552], [-5.37, -5.996, 11.529], [-6.298, -4.623, 13.304], [-6.348, -9.934, 13.271], [-1.142, -3.332, 13.256], [-1.186, -8.65, 13.314], [-8.713, -3.313, 13.51], [-8.753, -8.592, 13.525], [-3.553, -4.633, 13.463], [-3.603, -9.947, 13.495], [-0.48, -0.629, 13.864], [-0.571, -5.925, 13.858], [-5.594, -2.021, 13.869], [-5.715, -7.339, 13.819], [-2.88, -1.957, 14.331], [-3.017, -7.29, 14.175], [-8.094, -0.716, 14.3], [-8.115, -5.986, 14.327], [-8.718, -4.552, 16.411], [-10.078, -6.844, 16.435], [-9.318, -9.788, 16.319], [-9.352, -12.487, 16.353], [-13.118, -5.896, 16.295], [-11.949, -8.688, 15.923], [-11.838, -11.43, 16.484], [-11.414, -3.586, 15.825], [-16.206, -5.032, 15.857], [-14.722, -8.233, 16.343], [-14.519, -11.111, 16.317], [-14.216, -3.23, 16.359], [-17.707, -7.447, 16.369], [-16.803, -9.94, 15.852], [-16.888, -12.81, 16.416], [-9.52, -3.232, 18.692], [-11.395, -5.314, 18.483], [-10.765, -8.309, 18.561], [-10.175, -11.035, 18.714], [-14.271, -4.724, 18.628], [-13.382, -7.474, 18.624], [-12.986, -10.21, 18.591], [-12.279, -13.187, 18.509], [-17.03, -3.959, 18.489], [-16.153, -6.785, 18.526], [-15.701, -9.671, 18.529], [-15.005, -12.467, 18.668], [-8.647, -6.121, 18.656], [-8.028, -8.879, 18.655], [-17.822, -11.644, 18.606], [-8.292, -4.545, 20.993], [-10.353, -6.667, 20.993], [-9.666, -9.497, 20.993], [-8.979, -12.327, 20.993], [-13.102, -5.96, 20.993], [-12.415, -8.79, 20.993], [-11.728, -11.62, 20.993], [-11.04, -3.837, 20.993], [-15.85, -5.252, 20.993], [-15.163, -8.082, 20.993], [-14.476, -10.912, 20.993], [-13.789, -3.13, 20.993], [-17.911, -7.375, 20.993], [-17.224, -10.205, 20.993], [-16.537, -13.035, 20.993], [-9.437, -3.366, 23.306], [-11.498, -5.488, 23.306], [-10.811, -8.318, 23.306], [-10.124, -11.148, 23.306], [-14.247, -4.781, 23.306], [-13.56, -7.611, 23.306], [-12.873, -10.441, 23.306], [-12.186, -13.271, 23.306], [-16.995, -4.073, 23.306], [-16.308, -6.903, 23.306], [-15.621, -9.733, 23.306], [-14.934, -12.563, 23.306], [-8.75, -6.196, 23.306], [-8.063, -9.026, 23.306], [-17.682, -11.856, 23.306]]}, "structure_relaxed_by_DFT": {"cell_angstrom": [[-10.306, 0.0, 0.0], [0.0, -10.612, 0.0], [0.0, 0.0, 28.806]], "elements": ["Si", "Si", "Si", "Si", "Zr", "Zr", "Zr", "Zr", "Zr", "Zr", "Zr", "Zr", "Si", "Si", "Si", "Si", "Si", "Si", "Si", "Si", "Zr", "Zr", "Zr", "Zr", "Zr", "Zr", "Zr", "Zr", "Si", "Si", "Si", "Si", "Si", "Si", "Si", "Si", "Zr", "Zr", "Zr", "Zr", "Zr", "Zr", "Zr", "Zr", "Si", "Si", "Si", "Si", "Si", "Si", "Si", "Si", "Zr", "Zr", "Zr", "Zr", "Zr", "Zr", "Zr", "Zr", "Si", "Si", "Si", "Si", "Ti", "Ti", "Ti", "Ti", "Ti", "Ti", "Ti", "Ti", "Ti", "Ti", "Ti", "Ti", "Ti", "Ti", "Ti", "Ti", "Ti", "Ti", "Ti", "Ti", "Ti", "Ti", "Ti", "Ti", "Ti", "Ti", "Ti", "Ti", "Ti", "Ti", "Ti", "Ti", "Ti", "Ti", "Ti", "Ti", "Ti", "Ti", "Ti", "Ti", "Ti", "Ti", "Ti", "Ti", "Ti", "Ti", "Ti", "Ti", "Ti", "Ti", "Ti", "Ti", "Ti", "Ti", "Ti", "Ti", "Ti", "Ti", "Ti", "Ti"], "positions_angstrom": [[-3.272, -3.408, 5.5], [-3.272, -8.714, 5.5], [-8.425, -4.552, 5.5], [-8.425, -9.858, 5.5], [-0.593, -3.302, 5.85], [-0.593, -8.608, 5.85], [-5.746, -4.658, 5.85], [-5.746, -9.964, 5.85], [-2.663, -0.666, 6.326], [-2.663, -5.972, 6.326], [-7.816, -1.987, 6.326], [-7.816, -7.293, 6.326], [-5.083, -1.957, 6.205], [-5.083, -7.263, 6.205], [-10.236, -0.697, 6.206], [-10.236, -6.003, 6.206], [-6.059, -3.343, 8.141], [-6.059, -8.65, 8.141], [-0.906, -4.616, 8.142], [-0.906, -9.922, 8.142], [-3.336, -3.307, 8.307], [-3.336, -8.613, 8.307], [-8.488, -4.652, 8.307], [-8.488, -9.958, 8.307], [-5.422, -0.662, 8.825], [-5.422, -5.969, 8.825], [-0.268, -1.991, 8.825], [-0.268, -7.297, 8.825], [-7.848, -1.926, 8.988], [-7.848, -7.232, 8.988], [-2.694, -0.727, 8.988], [-2.694, -6.033, 8.988], [-8.794, -3.394, 10.723], [-8.814, -8.699, 10.726], [-3.646, -4.566, 10.7], [-3.654, -9.872, 10.718], [-6.076, -3.311, 10.879], [-6.097, -8.625, 10.867], [-0.926, -4.662, 10.875], [-0.934, -9.95, 10.894], [-8.162, -0.678, 11.41], [-8.165, -5.978, 11.434], [-3.004, -1.979, 11.415], [-3.015, -7.297, 11.392], [-0.269, -1.951, 11.532], [-0.286, -7.265, 11.56], [-5.43, -0.703, 11.541], [-5.429, -5.999, 11.519], [-6.375, -4.624, 13.289], [-6.422, -9.924, 13.284], [-1.226, -3.347, 13.247], [-1.25, -8.666, 13.364], [-8.804, -3.323, 13.485], [-8.824, -8.602, 13.489], [-3.641, -4.638, 13.439], [-3.69, -9.928, 13.454], [-0.582, -0.645, 13.857], [-0.647, -5.933, 13.842], [-5.7, -2.016, 13.857], [-5.792, -7.319, 13.797], [-2.985, -1.945, 14.29], [-3.1, -7.292, 14.155], [-8.205, -0.707, 14.253], [-8.202, -6.001, 14.288], [-8.761, -4.558, 16.375], [-10.237, -6.806, 16.437], [-9.484, -9.748, 16.262], [-9.361, -12.49, 16.278], [-13.32, -5.837, 16.258], [-12.144, -8.672, 16.016], [-11.864, -11.492, 16.506], [-11.434, -3.606, 15.798], [-16.289, -5.023, 15.863], [-14.875, -8.178, 16.306], [-14.544, -11.043, 16.242], [-14.279, -3.22, 16.295], [-17.844, -7.467, 16.315], [-16.942, -9.937, 15.873], [-16.868, -12.802, 16.446], [-9.622, -3.215, 18.588], [-11.53, -5.289, 18.427], [-10.833, -8.339, 18.535], [-10.176, -11.007, 18.673], [-14.407, -4.677, 18.558], [-13.44, -7.467, 18.531], [-13.035, -10.179, 18.507], [-12.352, -13.266, 18.452], [-17.115, -3.948, 18.452], [-16.261, -6.732, 18.451], [-15.755, -9.66, 18.507], [-14.98, -12.396, 18.608], [-8.735, -6.142, 18.599], [-8.114, -8.936, 18.59], [-17.832, -11.663, 18.595], [-8.331, -4.555, 20.923], [-10.393, -6.677, 20.923], [-9.706, -9.507, 20.923], [-9.018, -12.337, 20.923], [-13.141, -5.97, 20.923], [-12.454, -8.8, 20.923], [-11.767, -11.63, 20.923], [-11.08, -3.847, 20.923], [-15.889, -5.262, 20.923], [-15.202, -8.092, 20.923], [-14.515, -10.922, 20.923], [-13.828, -3.14, 20.923], [-17.951, -7.385, 20.923], [-17.264, -10.215, 20.923], [-16.576, -13.045, 20.923], [-9.476, -3.376, 23.236], [-11.538, -5.498, 23.236], [-10.851, -8.328, 23.236], [-10.164, -11.158, 23.236], [-14.286, -4.79, 23.236], [-13.599, -7.62, 23.236], [-12.912, -10.45, 23.236], [-12.225, -13.28, 23.236], [-17.034, -4.083, 23.236], [-16.347, -6.913, 23.236], [-15.66, -9.743, 23.236], [-14.973, -12.573, 23.236], [-8.789, -6.205, 23.236], [-8.102, -9.035, 23.236], [-17.722, -11.865, 23.236]]}, "notes_on_the_results": {"warnings": ["The ceramic itself would cleave for less than the work of adhesion, at 3.58 J/m².", "By PET-MAD's energies of known phases, these two would react, by 0.12 eV an atom. This is their contact before any new phase has grown."]}, "run_times": ["search of a film's placings with PET-MAD (124 atoms): 121 s on 16 vCPUs (AMD EPYC).", "r²SCAN+rVV10 relaxation of a slab, 5 runs (60 to 124 atoms): 82 to 1,008 s each on 16 vCPUs (Intel Xeon)."]}